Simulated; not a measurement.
{"material": "amorphous SiO₂/largely crystalline HfO₂ with an oxide layer of 50% Ba and 50% V", "family": "dipole layers between amorphous silica and largely crystalline hafnia", "design": {"dopant": "Ba", "codopant": "V", "share": 50}, "added_cations_1e14_per_cm2": {"Ba": 3.63, "V": 3.63}, "method": "Learned potentials made this structure. NEP89 quenched the two films, and PET-MAD relaxed them, and then, with every mass set to 25 u, melted the middle of the stack at 5000 K, held it at 3200 K for 4.5 ps, cooled it to 1400 K in 9 ps and then to 100 K, and relaxed it. r²SCAN at 500 eV (PAW, Γ point, dipole correction) then relaxed it for up to 12 steps, towards 0.12 eV/Å. Atoms tagged 0 stayed where the potentials put them, and those tagged 2 moved as one body. The undoped stacks' and crystalline oxides' values were calculated beforehand in the DFT code, with the same PAW files. A threshold shift is the vacuum step of a blank, which is the same stack with a layer of HfO₂, less this stack's.", "check_against_measurements": "This method missed its check: for six elements, differences between mean shifts were 0.32 V off, where 0.25 was allowed and predicting no change gives 0.44. That supports a large change's direction, and not its size. The other quantities are unchecked. No measured shift was compared for Ba. No measured shift was compared for V.", "limits": "There is no silicon channel, gate metal or fixed charge, and the layer was put at the interface by hand. The potentials have no explicit long-range electrostatics. PET-MAD's energies favour large dipoles more than r²SCAN's do, so it probably exaggerates differences between layers. The slab's free faces can set its gap. The melt's height is fixed by an assumed volume for each oxide, which the added thickness mostly repeats.", "note": "This is one small glass. Its step scatters from glass to glass by 0.6 to 1.2 V, depending on the layer, so only the mean of many is a prediction. A state's shares are as the DFT code divides it among the atoms, and another division would give other shares.", "zero_of_the_shifts": "The blank only adds HfO₂ to HfO₂, which should shift nothing, yet its vacuum step lies 0.26 ± 0.05 V from that of the stack with no layer, for an unknown cause. So the zero of these shifts is unsure by about that much, and those from the blank were mostly more negative than the measured ones.", "threshold_shift_of_all_cells_V": {"mean": -0.621, "standard_error": 0.083, "cells": 127, "mean_from_the_stack_with_no_layer": -0.362}, "r2SCAN": {"vacuum_step_hafnia_less_silica_eV": -1.201, "slab_gap_eV": 1.923, "highest_filled_state_shares": {"O": 0.94, "Si": 0.03, "Hf": 0.0, "V": 0.01, "Ba": 0.02}, "lowest_empty_state_shares": {"O": 0.3, "Si": 0.01, "Hf": 0.02, "V": 0.67, "Ba": 0.0}, "threshold_shift_V": -0.479, "largest_force_left_eV_per_angstrom": 2.018, "dopants": {"Ba": {"effective_coordination_number": 5.33, "oxygen_bond_angstrom": 2.698, "share_of_its_oxygens_on_Si": 0.58, "share_of_its_oxygens_on_Hf": 0.21}, "V": {"effective_coordination_number": 3.73, "oxygen_bond_angstrom": 1.714, "share_of_its_oxygens_on_Si": 0.35, "share_of_its_oxygens_on_Hf": 0.41}}, "Si_O_Si_bridges": 43, "oxygens_on_one_Si": 10, "O_O_bonds": 0}, "structure_from_the_learned_potentials": {"cell_angstrom": [10.5, 10.5, 30.0], "elements": "O O Si O O Si O Si Si O O O Si O O O O O O O O O O Si O O O O O Si Si O Si Si O O O O Si O O O O Si Si O Si Si Si O O Si Si O Si O O O Si O O O Si O Si O O Si O O O Si O O Hf O O O Hf O Hf O O O O O O Hf O O Hf O O O O O Hf O Hf O Hf O Hf O Hf Hf O Hf Hf Hf O Hf O O Hf O O Hf O Hf O Hf O O O O O O O O Hf Hf O Hf O O O O Hf O Hf O O O O V O O O O O O O O Ba Ba V O V O V Ba O O Ba O", "tags": "1011100100000111101111000110011001011110001000101000001011010010000110101212212112111221121111211222112222122221212121221122122111121112222112121111111111111111111111", "positions_angstrom": [[5.897, 10.366, 15.719], [4.267, 9.809, 8.834], [1.557, 1.057, 11.489], [9.845, 5.319, 12.244], [0.359, 1.962, 10.861], [1.011, 0.326, 6.787], [6.202, 9.382, 6.914], [8.521, 2.984, 15.497], [4.406, 6.244, 7.256], [1.91, 1.123, 5.686], [3.037, 5.492, 7.647], [6.726, 3.792, 5.226], [10.164, 8.204, 6.674], [0.917, 6.195, 10.138], [8.838, 3.765, 14.096], [3.952, 3.072, 11.841], [8.631, 3.084, 11.56], [7.624, 4.59, 7.644], [2.281, 8.706, 10.305], [6.987, 2.336, 15.32], [9.162, 7.293, 17.289], [2.719, 0.802, 10.363], [8.337, 10.475, 7.905], [10.288, 6.881, 9.216], [7.386, 8.302, 8.953], [2.609, 3.987, 9.538], [7.187, 8.456, 11.696], [5.408, 3.419, 7.508], [9.9, 5.67, 8.21], [3.596, 2.41, 13.296], [6.276, 1.062, 14.582], [10.489, 1.35, 7.493], [3.357, 1.663, 6.212], [3.243, 4.328, 11.013], [8.288, 2.269, 6.573], [2.022, 4.832, 11.968], [4.551, 5.362, 11.209], [0.932, 10.146, 11.927], [7.663, 7.65, 10.413], [9.252, 4.658, 5.722], [2.946, 2.609, 7.494], [0.332, 9.541, 6.061], [7.138, 0.244, 13.55], [2.288, 4.052, 7.822], [7.985, 3.82, 6.254], [8.599, 2.178, 9.208], [9.217, 1.84, 10.713], [4.647, 9.438, 7.293], [2.694, 9.926, 9.413], [0.233, 6.815, 6.04], [1.908, 10.267, 8.012], [6.268, 4.406, 8.498], [8.918, 1.454, 7.811], [4.84, 5.424, 5.89], [0.809, 5.9, 11.737], [10.433, 8.205, 8.289], [2.228, 1.612, 12.897], [6.287, 3.824, 10.008], [7.622, 9.087, 7.568], [9.259, 7.36, 10.391], [4.16, 0.255, 6.44], [5.475, 5.844, 8.464], [8.628, 4.283, 12.602], [4.175, 7.852, 7.046], [10.364, 5.351, 6.678], [8.543, 8.26, 6.515], [1.026, 4.237, 6.821], [6.155, 5.046, 11.114], [4.882, 1.478, 13.746], [4.233, 2.712, 5.296], [8.626, 0.451, 11.162], [5.255, 3.833, 5.912], [8.055, 0.775, 20.991], [6.648, 0.806, 24.713], [6.882, 2.561, 20.653], [6.651, 4.305, 24.723], [1.397, 0.804, 24.714], [8.293, 2.473, 19.141], [2.692, 9.546, 24.345], [0.424, 9.636, 19.087], [6.832, 5.986, 20.61], [9.418, 2.553, 22.954], [5.538, 0.746, 21.086], [0.275, 2.517, 19.08], [7.037, 4.833, 12.487], [9.09, 7.805, 24.766], [6.696, 6.052, 22.762], [4.206, 4.296, 19.239], [5.53, 4.307, 21.083], [6.693, 9.555, 22.756], [1.579, 6.023, 20.6], [0.266, 0.812, 21.112], [3.546, 6.127, 15.164], [5.532, 7.93, 20.95], [6.697, 2.562, 22.76], [2.886, 6.089, 18.984], [9.472, 4.182, 19.473], [1.445, 6.05, 22.762], [2.695, 2.549, 24.347], [6.649, 7.807, 24.715], [6.962, 9.558, 20.588], [8.05, 7.684, 20.524], [7.944, 9.552, 24.34], [4.165, 9.548, 22.954], [0.031, 0.803, 23.24], [7.945, 2.551, 24.344], [2.948, 2.523, 19.01], [7.945, 6.052, 24.347], [2.694, 6.047, 24.349], [0.03, 7.802, 23.241], [3.838, 7.799, 24.772], [4.182, 0.958, 19.506], [3.843, 4.298, 24.774], [7.899, 5.518, 18.783], [5.279, 7.8, 23.244], [0.274, 7.873, 21.037], [4.167, 6.05, 22.961], [9.486, 0.824, 19.556], [1.397, 7.799, 24.717], [0.034, 4.303, 23.244], [2.773, 4.318, 20.778], [1.746, 9.533, 20.675], [9.089, 0.8, 24.765], [9.416, 9.554, 22.948], [8.407, 9.657, 19.071], [3.837, 0.794, 24.767], [1.447, 2.559, 22.76], [2.766, 7.702, 20.911], [0.254, 4.224, 21.092], [4.563, 8.335, 17.234], [4.11, 7.632, 19.364], [5.284, 4.302, 23.248], [1.699, 4.497, 16.439], [1.653, 2.584, 20.631], [2.768, 0.875, 20.964], [4.17, 2.552, 22.96], [1.443, 9.55, 22.758], [9.093, 4.301, 24.768], [5.279, 0.8, 23.242], [8.081, 4.312, 20.926], [9.642, 7.963, 19.245], [1.4, 4.302, 24.722], [5.866, 10.094, 18.794], [9.417, 6.052, 22.958], [5.416, 6.041, 19.192], [2.133, 8.782, 12.504], [3.82, 8.831, 12.488], [3.292, 3.305, 14.595], [3.895, 0.565, 17.34], [0.018, 5.999, 19.252], [1.838, 9.215, 14.051], [1.109, 7.256, 12.552], [6.963, 6.211, 10.39], [9.578, 1.887, 15.915], [9.274, 9.402, 13.075], [5.249, 7.673, 14.269], [5.105, 9.926, 17.221], [6.822, 6.438, 16.249], [8.117, 5.939, 17.074], [8.629, 4.296, 16.556], [3.232, 4.654, 15.858], [1.486, 1.904, 16.514], [3.328, 9.543, 19.355], [5.477, 2.591, 19.214], [5.986, 0.205, 11.197], [4.272, 4.299, 17.196]]}, "structure_after_r2SCAN": {"cell_angstrom": [10.5, 10.5, 30.0], "elements": "O O Si O O Si O Si Si O O O Si O O O O O O O O O O Si O O O O O Si Si O Si Si O O O O Si O O O O Si Si O Si Si Si O O Si Si O Si O O O Si O O O Si O Si O O Si O O O Si O O Hf O O O Hf O Hf O O O O O O Hf O O Hf O O O O O Hf O Hf O Hf O Hf O Hf Hf O Hf Hf Hf O Hf O O Hf O O Hf O Hf O Hf O O O O O O O O Hf Hf O Hf O O O O Hf O Hf O O O O V O O O O O O O O Ba Ba V O V O V Ba O O Ba O", "tags": "1011100100000111101111000110011001011110001000101000001011010010000110101212212112111221121111211222112222122221212121221122122111121112222112121111111111111111111111", "positions_angstrom": [[5.377, 10.604, 15.493], [4.267, 9.809, 8.834], [1.473, 0.88, 11.476], [9.784, 5.262, 12.355], [0.354, 1.78, 10.72], [1.011, 0.326, 6.787], [6.202, 9.382, 6.914], [7.962, 3.037, 15.541], [4.406, 6.244, 7.256], [1.91, 1.123, 5.686], [3.037, 5.492, 7.647], [6.726, 3.792, 5.226], [10.164, 8.204, 6.674], [0.836, 6.16, 10.204], [8.788, 3.559, 14.174], [3.765, 2.948, 11.567], [8.744, 2.975, 11.625], [7.624, 4.59, 7.644], [2.063, 8.642, 10.134], [6.434, 2.583, 15.081], [8.379, 7.734, 16.419], [2.732, 0.63, 10.447], [8.337, 10.475, 7.905], [10.288, 6.881, 9.216], [7.386, 8.302, 8.953], [2.461, 4.009, 9.495], [7.144, 8.509, 11.673], [5.408, 3.419, 7.508], [9.9, 5.67, 8.21], [3.455, 2.353, 13.038], [5.991, 1.152, 14.38], [10.489, 1.35, 7.493], [3.357, 1.663, 6.212], [3.142, 4.323, 10.941], [8.288, 2.269, 6.573], [1.965, 4.811, 11.961], [4.5, 5.263, 11.185], [0.905, 9.974, 11.968], [7.612, 7.649, 10.418], [9.252, 4.658, 5.722], [2.946, 2.609, 7.494], [0.332, 9.541, 6.061], [7.1, 0.336, 13.584], [2.288, 4.052, 7.822], [7.985, 3.82, 6.254], [8.599, 2.178, 9.208], [9.218, 1.762, 10.681], [4.647, 9.438, 7.293], [2.671, 9.866, 9.376], [0.233, 6.815, 6.04], [1.908, 10.267, 8.012], [6.268, 4.406, 8.498], [8.918, 1.454, 7.811], [4.84, 5.424, 5.89], [0.731, 5.876, 11.81], [10.433, 8.205, 8.289], [2.006, 1.624, 12.848], [6.321, 3.819, 10.002], [7.622, 9.087, 7.568], [9.203, 7.324, 10.377], [4.16, 0.255, 6.44], [5.475, 5.844, 8.464], [8.601, 4.162, 12.668], [4.175, 7.852, 7.046], [10.364, 5.351, 6.678], [8.543, 8.26, 6.515], [1.026, 4.237, 6.821], [6.112, 4.994, 11.149], [4.727, 1.345, 13.298], [4.233, 2.712, 5.296], [8.598, 0.386, 11.125], [5.255, 3.833, 5.912], [6.968, 1.232, 20.136], [5.49, 1.272, 23.992], [5.791, 2.996, 19.93], [5.493, 4.771, 24.002], [0.239, 1.269, 23.993], [7.183, 2.959, 18.399], [1.534, 10.012, 23.624], [-0.68, 10.015, 18.328], [5.727, 6.489, 19.916], [8.26, 3.019, 22.233], [4.422, 1.222, 20.403], [-0.776, 3.091, 18.436], [7.024, 4.664, 12.483], [7.932, 8.271, 24.045], [5.538, 6.518, 22.04], [3.13, 4.759, 18.637], [4.409, 4.776, 20.386], [5.535, 10.021, 22.035], [0.463, 6.476, 19.9], [-0.879, 1.254, 20.302], [3.538, 6.232, 14.206], [4.405, 8.387, 20.268], [5.539, 3.028, 22.038], [1.8, 6.513, 18.319], [8.383, 4.627, 18.776], [0.287, 6.515, 22.04], [1.537, 3.015, 23.626], [5.491, 8.272, 23.994], [5.91, 10.02, 19.901], [6.951, 8.172, 19.884], [6.786, 10.018, 23.619], [3.007, 10.014, 22.233], [-1.127, 1.269, 22.519], [6.787, 3.017, 23.623], [1.864, 2.977, 18.334], [6.787, 6.518, 23.626], [1.536, 6.513, 23.628], [-1.128, 8.268, 22.52], [2.68, 8.265, 24.051], [3.079, 1.39, 18.832], [2.685, 4.764, 24.052], [6.894, 6.264, 18.018], [4.121, 8.266, 22.523], [-0.879, 8.317, 20.309], [3.009, 6.516, 22.24], [8.42, 1.29, 18.58], [0.239, 8.265, 23.996], [-1.124, 4.769, 22.523], [1.653, 4.772, 20.128], [0.592, 10.006, 19.939], [7.932, 1.266, 24.044], [8.258, 10.019, 22.227], [7.297, 10.058, 18.281], [2.68, 1.26, 24.046], [0.289, 3.025, 22.039], [1.617, 8.177, 20.211], [-0.868, 4.72, 20.412], [3.566, 8.688, 16.631], [2.999, 8.086, 18.699], [4.126, 4.768, 22.527], [1.151, 4.945, 14.931], [0.538, 3.04, 19.963], [1.655, 1.318, 20.273], [3.012, 3.018, 22.239], [0.285, 10.016, 22.037], [7.935, 4.766, 24.046], [4.121, 1.266, 22.521], [6.936, 4.812, 20.122], [8.524, 8.396, 18.533], [0.242, 4.768, 24.001], [4.727, 10.496, 18.215], [8.26, 6.518, 22.236], [4.335, 6.504, 18.509], [2.287, 8.581, 12.222], [3.896, 8.235, 11.764], [3.333, 3.321, 14.283], [2.919, 1.008, 16.583], [-1.049, 6.433, 18.5], [2.616, 9.259, 13.711], [1.021, 7.266, 12.586], [6.859, 6.242, 10.498], [8.658, 1.769, 16.296], [9.18, 9.259, 13.019], [5.141, 8.159, 13.923], [4.073, 10.29, 16.629], [6.404, 6.39, 15.294], [7.519, 6.266, 16.392], [8.16, 4.483, 16.428], [2.827, 4.95, 14.987], [0.73, 2.575, 15.881], [2.178, 10.002, 18.611], [4.381, 3.019, 18.531], [6.022, 0.277, 11.034], [3.29, 4.768, 16.629]]}, "run_times": ["melt and quench of 2 cells with the learned potential PET-MAD, 64 runs (166 atoms): 2,913 to 5,235 s each on 4 vCPUs (AMD EPYC, Intel Xeon).", "r²SCAN relaxation, 128 runs (166 atoms): 122 to 1,188 s each on 16 vCPUs (AMD EPYC, Intel Xeon).", "HSE06 single point, 4 runs (166 atoms): 581 to 1,053 s each on 16 vCPUs (AMD EPYC)."]}